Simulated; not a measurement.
{"formula": "NaAgAs2O6", "space_group": "C2/c", "property": "orbital make-up of the electronic states", "method": {"name": "r²SCAN, with Löwdin's projections of the states", "program": "our DFT code", "known_error": "In our tests on 61 crystals, our DFT code and VASP agreed within 0.05 eV on a centre and 1 point on a share nine times in ten, but another choice of orbitals often changes a share by 10 to 60% of itself, and typically moves a centre by 0.1 eV, or by 0.3 for an early metal's d and 0.7 for a metal's p."}, "notes": ["Our DFT code projects the states on free atoms' orbitals, made orthogonal by Löwdin's method, and our own script averages over energy, so counts and shares are approximate.", "A shell's centre is the mean energy of the middle 80% of its filled states, over all its element's atoms, and its marks are the means around their 10% and 90% points. Its count includes its share of the bonds, so a formally empty shell has one too.", "What a shell has below the lowest energy that is counted, as in the 2s bands of N, O and F, is left out, so its count can be short.", "Energies are from the valence-band top, and states are counted down to −12 eV, or −17 for As 4s. A shell may have gaps between its marks, so its centre is a mean and needn't be a level. Weight in a distant band can pull a mark far out, and the centre too.", "The shares of the highest filled and the lowest empty state are means over any states that are degenerate with them. Those within 0.3 eV can differ, since a flatter band nearby can outweigh that state.", "The remaining notes are on the crystal's structure and ground state.", "r²SCAN puts Cu's and Ag's filled d levels too high, so such a compound's gap is typically 0.8 to 1.5 eV too narrow, and can close."], "caution": "Some of these results are doubtful; see the notes after them.", "values": {"filled_shells": {"Ag 4d": {"electrons_per_atom": 9.9, "centre_eV": -1.33, "lower_mark_eV": -3.1, "upper_mark_eV": -0.3}, "As 4s": {"electrons_per_atom": 0.5, "centre_eV": -9.9, "lower_mark_eV": -11.7, "upper_mark_eV": -6.8}, "As 4p": {"electrons_per_atom": 1.2, "centre_eV": -6.03, "lower_mark_eV": -9.3, "upper_mark_eV": -3.2}, "O 2p": {"electrons_per_atom": 5.0, "centre_eV": -3.76, "lower_mark_eV": -7.4, "upper_mark_eV": -1.8}}, "shares_within_0.3_eV_of_the_valence_band_top_percent": {"Ag 4d": 63, "O 2p": 30, "As 4p": 2, "the rest": 5}, "shares_within_0.3_eV_of_the_conduction_band_bottom_percent": {"As 4s": 21, "O 2p": 21, "As 4p": 2, "Ag 4d": 2, "the rest": 54}, "shares_of_the_highest_filled_state_percent": {"Ag 4d": 61, "O 2p": 33, "As 4p": 1, "the rest": 4}, "shares_of_the_lowest_empty_state_percent": {"As 4s": 20, "O 2p": 18, "Ag 4d": 3, "As 4p": 2, "the rest": 57}}, "structure": {"cell": {"a": 10.705, "b": 9.994, "c": 5.275, "beta": 104}, "sites": [["Na", "4e", 0, 0.1008, 0.25], ["Ag", "4e", 0, 0.7202, 0.25], ["As", "8f", 0.2139, 0.4101, 0.2528], ["O", "8f", 0.1286, 0.0808, 0.6677], ["O", "8f", 0.1388, 0.2685, 0.1598], ["O", "8f", 0.1475, 0.4692, 0.5089]], "relaxed_in": "r²SCAN", "starting_structure": "a calculated one from the Alexandria database"}, "ground_state": {"method": "r²SCAN", "program": "our DFT code", "energy_above_hull_meV_per_atom": 18, "magnetic_order": "none"}, "notes_on_the_results": {"notes": ["The rest of the states lies in shells that aren't named, such as most elements' outer s, or in no orbital, as between the atoms. At the conduction-band bottom it is so large that the named shells are a poor description. Most metals' empty p shells aren't projected on, so their neighbours' counts and shares take in part of that weight."]}, "run_times": {"this_property": ["Our DFT code, r²SCAN single point with density of states (20 atoms, 80 k-points, 704-point k-mesh for the density of states): 46 s on 16 vCPUs (Intel Xeon)."]}}